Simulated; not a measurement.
{"formula": "AgInSeS", "space_group": "I-42d", "property": "random alloy", "of": {"alloy": "AgIn(Se1-xSx)2", "x": 0.5}, "method": {"name": "r²SCAN+rVV10 on a special quasirandom cell of 96 atoms, at 0 K and without the entropy of mixing; the gap is HSE06's without spin–orbit coupling, self-consistent on one k-point, plus what a dense mesh adds in the end members, and with degenerate band edges averaged", "program": "The DFT code, and icet 4.0 for the arrangement", "known_error": "In our tests on 14 alloys of tetrahedral semiconductors, the gap (with spin–orbit coupling, where that was calculated) was on average 0.2 eV narrower than the measured one (mostly at low temperature); outside the nitrides the bowing was on average 0.1 eV off, and usually too small; and six alloys' interaction parameters lay on average 0.03 eV from those fitted to phase diagrams, usually above."}, "notes": ["The gap with spin–orbit coupling is HSE06's, less the 0.02 eV that the coupling takes from the end members' gaps in r²SCAN+rVV10, in proportion.", "The distances are means over each shared site's 4 nearest atoms.", "The formation energy is relative to fcc Ag, fcc In, orthorhombic S₈ and trigonal Se."], "structure": {"cell": {"a": 5.987, "c": 11.516}, "sites": [["Ag", "4a", 0, 0, 0], ["In", "4b", 0, 0, 0.5], [{"Se": 0.5, "S": 0.5}, "8d", 0.2574, 0.25, 0.125]], "relaxed_in": "r²SCAN+rVV10", "starting_structure": "one between the relaxed AgInSe2 and AgInS2, both begun in the structure of AgInSe2, which is a measured one from the Crystallography Open Database"}, "values": {"band_gap_eV": 1.2, "band_gap_with_spin_orbit_eV": 1.18, "gap_type": "direct", "valence_top_at": "Γ", "conduction_bottom_at": "Γ", "bowing_at_this_x_eV": 0.0, "end_members_gaps_in_this_structure_eV": {"AgInSe2": 0.93, "AgInS2": 1.48}, "mixing_energy_meV_per_atom": 2.5, "interaction_parameter_eV_per_shared_site": 0.02, "formation_energy_eV_per_atom": -0.524, "density_g_per_cm3": 5.37, "volume_Å3_per_atom": 25.8, "volume_above_vegards_law_percent": -0.3, "mean_nearest_neighbour_distances_Å": {"Ag–Se": 2.66, "Ag–S": 2.53, "In–Se": 2.59, "In–S": 2.49}}, "ground_state": {"method": "r²SCAN+rVV10", "program": "dft", "energy_above_hull_meV_per_atom": 6}, "notes_on_the_results": {"notes": ["Among measured and predicted phases the hull is of AgIn5S8 (F-43m), AgInSe2 (I-42d) and Ag2Se (P2_12_12_1), and lies 3 meV per atom below the end members in this structure, from which the mixing energy is taken.", "The structure is the supercell's average, in AgInSe2's symmetry, and the atoms lie up to 0.32 Å from its sites. A learned potential took the relaxation's first steps, and DFT finished it.", "Another structure of this formula, one from the Materials Project in space group I2_12_12_1, lies 1 meV per atom below the crystal, which counts as a tie, and has nearly the same volume."]}, "run_times": {"this_property": ["r²SCAN+rVV10 single point, 5 runs (8 atoms): from 6 s (75 k-points, spin-polarised, light settings) to 20 s (200 k-points) on 4 vCPUs, summing to 59 s.", "r²SCAN+rVV10 relaxation (8 atoms, 75 k-points, 5 steps): 15 s on 4 vCPUs (Intel Xeon 6975P-C).", "r²SCAN+rVV10 single point with band energies, 3 runs (8 atoms, 5×5×5 k-mesh): from 12 s to 35 s (both of those: bands at 3 k-points) on 4 vCPUs, summing to 62 s.", "The learned potential PET-MAD, first guess at the structure, which DFT may not use (8 atoms): 17 s on 4 vCPUs (AMD EPYC).", "r²SCAN+rVV10 single point, 5 runs (8 atoms): from 9 s (75 k-points, spin-polarised) to 14 s (96 k-points) on 4 vCPUs (AMD EPYC), summing to 55 s.", "r²SCAN+rVV10 relaxation (8 atoms, 5×5×5 k-mesh, 5 steps): 14 s on 4 vCPUs (AMD EPYC).", "r²SCAN+rVV10 relaxation (96 atoms, 2×2×2 k-mesh, 4 steps): 2.3 min on 16 vCPUs (AMD EPYC).", "r²SCAN+rVV10 single point with band energies, 4 runs (8 atoms): from 7 s (12 k-points, bands at 1 k-point) to 17 s (147 k-points, bands at 70 k-points) on 4 vCPUs (AMD EPYC), summing to 41 s.", "r²SCAN+rVV10 single point with band energies (96 atoms, 1 k-point, bands at 1 k-point): 32 s on 16 vCPUs (AMD EPYC).", "The learned potential PET-MAD, relaxations of the shaken end members, with the choice of their supercell (96 atoms): 3.4 min on 4 vCPUs (AMD EPYC).", "HSE06 single point with band energies, 4 runs (8 atoms, bands at 1 k-point): from 12 s to 17 s (both of those: 75 k-points) on 16 vCPUs (AMD EPYC), summing to 58 s.", "icet and the learned potential PET-MAD, search for a special quasirandom structure, and its relaxation to start DFT from (96 atoms): 67 s on 4 vCPUs (AMD EPYC).", "r²SCAN+rVV10+SOC single point with band energies, 2 runs (8 atoms, 12 k-points, bands at 1 k-point): 14 to 22 s each on 4 vCPUs (AMD EPYC).", "HSE06 single point with unfolded bands (96 atoms, 1 k-point, bands at 1 k-point): 22 min on 32 vCPUs (AMD EPYC).", "Together these used 13 vCPU-hours.", "Its runs, timed or not, include those on its pure end members."]}}